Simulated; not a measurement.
{"formula": "CsTaI6", "space_group": "C2/c", "property": "electronic permittivity and Born charges", "method": {"name": "HSE06 perturbation theory, with the ions held, on the structure from r²SCAN+rVV10", "program": "dft", "known_error": "In our tests of HSE06 on 19 crystals without moments, the electronic permittivity was typically 2% from the measured one, and at worst 35% too low."}, "notes": ["The structure's stability wasn't tested in HSE06.", "The values leave out spin–orbit coupling.", "The remaining notes are on the crystal's structure and ground state.", "The gap of a halide in r²SCAN+rVV10 is typically 25 to 35% too narrow, by our tests.", "With spin–orbit coupling a gap in r²SCAN+rVV10 is usually too narrow, so it needn't be nearer the real one than the gap without."], "caution": "Some of these results are doubtful; see the notes after them.", "structure": {"cell": {"a": 13.571, "b": 7.075, "c": 13.753, "beta": 101.44}, "sites": [["Cs", "4e", 0, 0.0854, 0.25], ["Ta", "4c", 0.25, 0.25, 0], ["I", "8f", 0.0739, 0.4038, 0.8946], ["I", "8f", 0.147, 0.0693, 0.5346], ["I", "8f", 0.2124, 0.4121, 0.1712]], "relaxed_in": "r²SCAN+rVV10", "starting_structure": "a calculated one from the Materials Project"}, "values": {"electronic_permittivity": null, "refractive_index": null, "principal_refractive_indices": null, "birefringence": null, "reflectance_below_the_gap": null, "electronic_polarisability_Å3_per_formula_unit": null, "electronic_permittivity_tensor": null, "born_charges_e": null}, "ground_state": {"method": "r²SCAN+rVV10", "program": "dft", "energy_above_hull_meV_per_atom": 0, "magnetic_order": "none"}, "notes_on_the_results": {"notes": ["Those differ slightly, which adds to the error of any difference between the runs, and can by itself fail a check.", "The numbers that follow are only as calculated, and are too unsure to count as results. The response to a field didn't converge with the k-points of our usual mesh, and no finer one was run.", "Electronic permittivity ε∞, with the ions held: 5.44 along b, and from 5.16 to 5.59 in the plane of a and c, with a mean of 5.39. Well below the gap and above the vibrations, the mean gives a refractive index of 2.322, and the birefringence is 0.094.", "Born charges in e, as means over directions: Cs +1.48 (principal values +1.27, +1.48 and +1.68), Ta +7.12, I1 −1.49 (principal values −3.05, −0.84 and −0.58), I2 −1.41 (principal values −3.03, −0.71 and −0.48), I3 −1.40 (principal values −2.81, −0.80 and −0.59).", "Where the gap without exact exchange is narrow or closed, as it is here, HSE06's electronic permittivity can be far off."]}, "run_times": {"this_property": ["HSE06 single point (16 atoms, 15 k-points): 20 s on 16 vCPUs (AMD EPYC).", "HSE06 DFPT permittivity and Born charges with their ground state (16 atoms, 15 k-points): 38 min on 32 vCPUs (Intel Xeon).", "r²SCAN DFPT permittivity and Born charges with their ground state (16 atoms, 15 k-points): 4.8 min on 16 vCPUs (Intel Xeon).", "r²SCAN DFPT permittivity and Born charges with their ground state (16 atoms, 50 k-points, further k-points of its own for the field's response): 4.1 min on 4 vCPUs (AMD EPYC 9R45).", "Together these used 22 vCPU-hours."]}}